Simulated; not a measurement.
{"material": "amorphous Si₅₈Ca₄₂ oxynitride with 18% N", "nominal_atomic_percent": {"Ca": 17.15, "N": 10.65, "O": 48.52, "Si": 23.68}, "how_its_cells_were_made": "The learned potential PET-MAD-S 1.6 cooled 6 melts of about 100 atoms (starting temperature 3700 to 4200 K) at 82 to 93 K/ps, with its pressure corrected to DFT's, to 45% of their starting temperature, and then to 300 K in a few ps. VASP, in r²SCAN+rVV10 without spin, then relaxed each glass's atoms and volume at 0 K. Springs kept the hot anions from pairing. So fast a quench leaves more disorder than a real glass has, and the composition may really crystallise or unmix.", "cell": "Number 3 of 6. One cell's values scatter about the glass's.", "atoms_in_the_cell": {"Ca": 18, "N": 12, "O": 50, "Si": 25}, "structure": {"method": "A learned potential's quench, last relaxed in r²SCAN+rVV10 by our DFT code.", "cubic_cell_side_angstrom": 11.159, "positions_angstrom": {"Ca": [[2.91, 8.0, 7.66], [2.95, 6.7, 11.09], [0.16, 3.64, 4.29], [11.15, 7.73, 1.38], [10.43, 7.45, 6.09], [3.07, 1.33, 1.73], [2.48, 7.15, 3.97], [10.96, 8.26, 9.29], [6.68, 2.27, 7.35], [3.01, 2.13, 5.73], [1.28, 2.08, 9.79], [7.49, 8.71, 8.05], [5.02, 10.25, 10.23], [8.35, 5.58, 8.13], [7.05, 7.51, 0.26], [9.72, 10.99, 7.17], [7.1, 1.86, 0.06], [9.21, 0.79, 4.06]], "N": [[0.44, 9.75, 0.03], [10.0, 2.65, 2.53], [0.2, 4.0, 6.58], [5.34, 2.6, 2.24], [3.04, 10.47, 3.51], [10.21, 2.09, 8.51], [3.11, 10.4, 0.61], [5.28, 2.61, 5.1], [4.02, 6.11, 8.78], [0.52, 3.69, 0.31], [6.35, 0.29, 3.62], [6.58, 5.05, 4.29]], "O": [[2.75, 4.42, 6.97], [5.57, 5.39, 1.65], [5.01, 9.27, 2.22], [2.27, 8.5, 9.8], [2.31, 2.76, 3.62], [7.46, 0.06, 6.2], [9.32, 2.49, 11.09], [9.27, 10.04, 9.09], [9.2, 4.52, 4.22], [7.14, 9.53, 10.34], [1.29, 1.5, 7.38], [0.3, 1.16, 0.86], [9.97, 9.99, 5.09], [5.61, 1.32, 9.48], [4.53, 3.33, 8.41], [2.76, 10.99, 6.34], [7.85, 3.97, 6.48], [1.27, 4.54, 9.08], [5.16, 4.98, 6.5], [7.5, 9.56, 2.14], [9.19, 10.95, 0.45], [3.9, 4.87, 4.14], [9.37, 8.22, 3.27], [3.32, 4.25, 1.57], [0.55, 8.22, 3.94], [0.5, 6.4, 10.81], [1.47, 5.24, 3.28], [5.34, 3.61, 10.92], [9.88, 4.64, 9.65], [5.94, 0.21, 0.91], [5.1, 8.61, 8.34], [1.11, 6.55, 7.23], [4.94, 7.66, 10.78], [2.2, 11.02, 9.19], [10.65, 10.42, 2.58], [6.79, 6.76, 9.18], [7.13, 9.04, 4.66], [5.0, 10.33, 5.63], [9.4, 7.56, 7.97], [7.19, 7.08, 2.64], [3.17, 8.5, 5.52], [10.38, 1.68, 5.74], [8.44, 6.46, 5.8], [7.96, 4.6, 1.97], [7.73, 3.17, 9.2], [0.6, 9.87, 7.47], [3.29, 2.13, 10.62], [2.63, 8.03, 1.91], [9.26, 8.28, 0.03], [7.65, 2.49, 3.64]], "Si": [[4.92, 3.89, 1.32], [6.49, 10.54, 5.09], [10.96, 2.45, 7.05], [3.34, 9.52, 2.07], [10.55, 9.29, 3.79], [10.76, 10.83, 0.94], [8.7, 3.56, 2.99], [5.22, 7.23, 9.23], [8.73, 9.72, 10.58], [1.68, 11.04, 7.6], [6.12, 10.47, 2.19], [5.22, 4.32, 5.01], [4.62, 2.53, 9.85], [2.01, 9.9, 10.59], [8.02, 5.02, 5.3], [7.77, 8.46, 3.29], [9.29, 3.06, 9.51], [6.02, 2.02, 3.66], [4.14, 4.81, 7.77], [0.23, 4.88, 10.35], [1.25, 4.96, 7.46], [2.73, 4.25, 3.12], [10.62, 2.62, 0.97], [3.46, 10.01, 5.09], [6.78, 5.52, 2.7]]}}, "density": {"method": "The volume that VASP's r²SCAN+rVV10 gave after the learned potential's quench.", "known_error": "It was 4% from the measured density (root mean square) in 45 oxide glasses and dense films.", "g_per_cm3": 2.86}, "thermal_conductivity": {"method": "Calculated by the harmonic theory of Allen and Feldman, in r²SCAN+rVV10 without spin, by our plane-wave PAW DFT code. That relaxed the cell's atoms again at its volume, to 0.003 eV/Å, and found its force constants by perturbation theory, at 500 eV and Γ. They were interpolated to 4×4×4 wavevectors, with the long-ranged forces of the Born charges. A mode's diffusivity sums its couplings to the others by the heat flux, and we gave that sum's delta function a Gaussian's standard deviation of 1.2 meV, which is four spacings of the lower half of the modes. The modes have Bose–Einstein statistics, and the structure is frozen at every temperature. Anharmonicity, the long free paths of sound waves, any electrons' heat and a film's interfaces are left out.", "known_error": "It usually reads low, and it failed its check on films. For about 55 bulk oxide glasses at room temperature, it gave a median 0.8 of the measured value, and 0.65 to 1.1 for eight in ten. About a quarter of those were measured as diffusivities, which we multiplied by our own heat capacities. For 19 oxide and nitride films the median was 0.8 too, but that range was 0.5 to 1.6, and it predicted the changes between one laboratory's films no better than assuming none. In–Zn and In–Ga–Zn oxides read 0.45 to 0.75, and no oxide of Hf or Zr could be checked. Other temperatures are nearly unchecked, and the cold values can be much lower still, as Si₃N₄'s was at 100 K.", "at_300_k_w_per_m_k": 0.874, "along_x_y_and_z_at_300_k_w_per_m_k": [0.896, 0.796, 0.929], "by_temperature_w_per_m_k": {"100 K": 0.462, "150 K": 0.631, "200 K": 0.742, "250 K": 0.819, "300 K": 0.874, "400 K": 0.946, "500 K": 0.99, "600 K": 1.02}}, "dielectric_response": {"method": "Perturbation theory in r²SCAN+rVV10 by our DFT code, on a shifted 2×2×2 mesh, with the ions' part from the harmonic modes at Γ. One soft mode can dominate that part in a cell.", "known_error": "These weren't themselves checked against measurements. In 356 oxide cells both constants were a median 2% above those of a method in VASP, whose static constant erred by about 25% against measured oxides. That one was 1.6 to 1.8 times too high for five of nine films with much La or Zr, and only 0.4 to 0.6 of the four highest measured constants, those of Nb₂O₅, SrTa₂O₆, LaLuO₃ and a bismuth borate.", "electronic_dielectric_constant": 2.93, "static_dielectric_constant": 9.07, "mean_born_charges_e": {"Ca": 2.37, "N": -2.16, "O": -1.86, "Si": 3.06}}, "run_times": ["r²SCAN+rVV10 relaxation, perturbation theory with a field and Allen–Feldman sums in our DFT code (105 atoms): 327 s on 16 vCPUs (AMD EPYC)."]}